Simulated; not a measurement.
{"series": "Ions by the loss of Br from GaBr₃₋ₙIₙ, in the gas", "what_changes": "the number of Br ligands that I replaces, n", "about": "These values are gathered from the members' own records, and the series may have further members that aren't given here. A pair of members is compared in the methods that have both. The methods disagree on it if two put it in opposite orders, each by more than any stated margin, and it's otherwise too close to tell if one is within that margin. Signs are counted likewise. A percentage is null where the mean size is within the margin. Agreement between methods doesn't show that they're right.", "quantities": [{"quantity": "the threshold at 0 K of dissociative attachment, with the electron on what is lost, in eV", "methods_and_checks": ["A threshold is the least energy that an electron has to bring for the parts at rest, with no barrier or resonance calculated, and a negative one means that the step gives out energy. Single points in PySCF, in a triple-zeta basis with diffuse functions (quadruple zeta for CCSD(T)), on ωB97X-D3(BJ) structures, with a shared spin–orbit shift and, unless the value is vertical, zero-point energy. A member may never have been made. Each ion has the lowest form that any start reached. Other isomers weren't searched for, and may lie lower. Thresholds of attachment aren't checked against measurements."], "members": [{"member": "e⁻ + GaBr3 → GaBr2 + Br⁻", "ωB97M-V": 0.16, "PBE0-D3(BJ)": 0.18, "r²SCAN-D4": 0.14, "B2GP-PLYP-D3(BJ)": 0.25, "CCSD(T)": 0.25}, {"member": "e⁻ + GaBr2I → GaBrI + Br⁻", "ωB97M-V": 0.13, "PBE0-D3(BJ)": 0.15, "r²SCAN-D4": 0.1, "B2GP-PLYP-D3(BJ)": 0.21, "CCSD(T)": 0.21}], "agreement": {"margin": 0.05, "all methods": {"on_each_member's_sign": {"agree": 2, "disagree": 0}, "on_each_pair's_order": {"agree": 0, "disagree": 0, "too_close_to_tell": 1}}, "PBE0-D3(BJ) against ωB97M-V": {"on_each_member's_sign": {"agree": 2, "disagree": 0}, "on_each_pair's_order": {"agree": 0, "disagree": 0, "too_close_to_tell": 1}, "mean_difference": 0.02, "mean_absolute_difference_as_percent_of_the_mean_size": 13.8, "mean_absolute_difference_in_changes_between_members_as_percent_of_their_mean_size": null}, "r²SCAN-D4 against ωB97M-V": {"on_each_member's_sign": {"agree": 2, "disagree": 0}, "on_each_pair's_order": {"agree": 0, "disagree": 0, "too_close_to_tell": 1}, "mean_difference": -0.025, "mean_absolute_difference_as_percent_of_the_mean_size": 17.2, "mean_absolute_difference_in_changes_between_members_as_percent_of_their_mean_size": null}, "B2GP-PLYP-D3(BJ) against ωB97M-V": {"on_each_member's_sign": {"agree": 2, "disagree": 0}, "on_each_pair's_order": {"agree": 0, "disagree": 0, "too_close_to_tell": 1}, "mean_difference": 0.085, "mean_absolute_difference_as_percent_of_the_mean_size": 58.6, "mean_absolute_difference_in_changes_between_members_as_percent_of_their_mean_size": null}, "CCSD(T) against ωB97M-V": {"on_each_member's_sign": {"agree": 2, "disagree": 0}, "on_each_pair's_order": {"agree": 0, "disagree": 0, "too_close_to_tell": 1}, "mean_difference": 0.085, "mean_absolute_difference_as_percent_of_the_mean_size": 58.6, "mean_absolute_difference_in_changes_between_members_as_percent_of_their_mean_size": null}}}, {"quantity": "the threshold at 0 K of dissociative ionisation, in eV", "methods_and_checks": ["A threshold is the least energy that an electron has to bring for the parts at rest, with no barrier or resonance calculated, and a negative one means that the step gives out energy. Single points in PySCF, in a triple-zeta basis with diffuse functions (quadruple zeta for CCSD(T)), on ωB97X-D3(BJ) structures, with a shared spin–orbit shift and, unless the value is vertical, zero-point energy. A member may never have been made. Each ion has the lowest form that any start reached. Other isomers weren't searched for, and may lie lower. The check that follows covers only the members that are marked as within it. On 16 measured thresholds of dissociative ionisation (of halomethanes, three hydrides and three carbonyls), ωB97M-V is off by a mean of 0.25 eV (2.1%), which passes the limit of 3% that was set beforehand, as do its trends."], "members": [{"member": "e⁻ + GaBr3 → GaBr2⁺ + Br + 2 e⁻", "ωB97M-V": 11.22, "PBE0-D3(BJ)": 11.3, "r²SCAN-D4": 11.41, "B2GP-PLYP-D3(BJ)": 11.26, "CCSD(T)": 11.31}, {"member": "e⁻ + GaBr2I → GaBrI⁺ + Br + 2 e⁻", "ωB97M-V": 10.96, "PBE0-D3(BJ)": 11.04, "r²SCAN-D4": 11.14, "B2GP-PLYP-D3(BJ)": 10.98, "CCSD(T)": 11.02}], "agreement": {"margin": 0.05, "all methods": {"on_each_member's_sign": {"agree": 2, "disagree": 0}, "on_each_pair's_order": {"agree": 1, "disagree": 0}}, "PBE0-D3(BJ) against ωB97M-V": {"on_each_member's_sign": {"agree": 2, "disagree": 0}, "on_each_pair's_order": {"agree": 1, "disagree": 0}, "mean_difference": 0.08, "mean_absolute_difference_as_percent_of_the_mean_size": 0.7, "mean_absolute_difference_in_changes_between_members_as_percent_of_their_mean_size": 0.0}, "r²SCAN-D4 against ωB97M-V": {"on_each_member's_sign": {"agree": 2, "disagree": 0}, "on_each_pair's_order": {"agree": 1, "disagree": 0}, "mean_difference": 0.185, "mean_absolute_difference_as_percent_of_the_mean_size": 1.7, "mean_absolute_difference_in_changes_between_members_as_percent_of_their_mean_size": 3.8}, "B2GP-PLYP-D3(BJ) against ωB97M-V": {"on_each_member's_sign": {"agree": 2, "disagree": 0}, "on_each_pair's_order": {"agree": 1, "disagree": 0}, "mean_difference": 0.03, "mean_absolute_difference_as_percent_of_the_mean_size": 0.3, "mean_absolute_difference_in_changes_between_members_as_percent_of_their_mean_size": 7.7}, "CCSD(T) against ωB97M-V": {"on_each_member's_sign": {"agree": 2, "disagree": 0}, "on_each_pair's_order": {"agree": 1, "disagree": 0}, "mean_difference": 0.075, "mean_absolute_difference_as_percent_of_the_mean_size": 0.7, "mean_absolute_difference_in_changes_between_members_as_percent_of_their_mean_size": 11.5}}}, {"quantity": "the threshold at 0 K of dissociative attachment, with the electron on what remains, in eV", "methods_and_checks": ["A threshold is the least energy that an electron has to bring for the parts at rest, with no barrier or resonance calculated, and a negative one means that the step gives out energy. Single points in PySCF, in a triple-zeta basis with diffuse functions (quadruple zeta for CCSD(T)), on ωB97X-D3(BJ) structures, with a shared spin–orbit shift and, unless the value is vertical, zero-point energy. A member may never have been made. Each ion has the lowest form that any start reached. Other isomers weren't searched for, and may lie lower. Thresholds of attachment aren't checked against measurements."], "members": [{"member": "e⁻ + GaBr3 → GaBr2⁻ + Br", "ωB97M-V": 0.23, "PBE0-D3(BJ)": 0.41, "r²SCAN-D4": 0.47, "B2GP-PLYP-D3(BJ)": 0.41, "CCSD(T)": 0.35}, {"member": "e⁻ + GaBr2I → GaBrI⁻ + Br", "ωB97M-V": 0.16, "PBE0-D3(BJ)": 0.35, "r²SCAN-D4": 0.41, "B2GP-PLYP-D3(BJ)": 0.36, "CCSD(T)": 0.29}], "agreement": {"margin": 0.05, "all methods": {"on_each_member's_sign": {"agree": 2, "disagree": 0}, "on_each_pair's_order": {"agree": 0, "disagree": 0, "too_close_to_tell": 1}}, "PBE0-D3(BJ) against ωB97M-V": {"on_each_member's_sign": {"agree": 2, "disagree": 0}, "on_each_pair's_order": {"agree": 1, "disagree": 0}, "mean_difference": 0.185, "mean_absolute_difference_as_percent_of_the_mean_size": 94.9, "mean_absolute_difference_in_changes_between_members_as_percent_of_their_mean_size": 14.3}, "r²SCAN-D4 against ωB97M-V": {"on_each_member's_sign": {"agree": 2, "disagree": 0}, "on_each_pair's_order": {"agree": 1, "disagree": 0}, "mean_difference": 0.245, "mean_absolute_difference_as_percent_of_the_mean_size": 125.6, "mean_absolute_difference_in_changes_between_members_as_percent_of_their_mean_size": 14.3}, "B2GP-PLYP-D3(BJ) against ωB97M-V": {"on_each_member's_sign": {"agree": 2, "disagree": 0}, "on_each_pair's_order": {"agree": 0, "disagree": 0, "too_close_to_tell": 1}, "mean_difference": 0.19, "mean_absolute_difference_as_percent_of_the_mean_size": 97.4, "mean_absolute_difference_in_changes_between_members_as_percent_of_their_mean_size": 28.6}, "CCSD(T) against ωB97M-V": {"on_each_member's_sign": {"agree": 2, "disagree": 0}, "on_each_pair's_order": {"agree": 1, "disagree": 0}, "mean_difference": 0.125, "mean_absolute_difference_as_percent_of_the_mean_size": 64.1, "mean_absolute_difference_in_changes_between_members_as_percent_of_their_mean_size": 14.3}}}]}